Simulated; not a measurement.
{"material": "ZrO2 with Dy on 18.8% of the cation sites and compensating vacancies on 4.69% of the O sites, stress-free", "wanted": "its permittivity, stiffness and piezoelectric constants", "series": ["ZrO2 with 6 X on cation sites and 3 anion vacancies, in a cell of 32 formula units, stress-free: the element X changes", "Fluorite oxides with 6 Dy on cation sites and 3 anion vacancies, in a cell of 32 formula units, stress-free: the host changes", "ZrO2 with 2n Dy on cation sites and n anion vacancies, in a cell of 32 formula units, stress-free: the number n changes"], "method": "Plane-wave PAW DFT in our DFT code, at 0 K, in a neutral periodic cell of 32 formula units, Zr26Dy6O61, with a smooth cutoff centred at 570 eV (510 in HSE06). Structures were searched with the learned potential PET-MAD, and relaxed on the forces of r²SCAN+rVV10. The cations are in one fixed quasi-random arrangement. Vacancies and guest anions are on the lowest sites that a search of each stress-free phase found. The search for the tetragonal phase leans against forms in which Hf and Zr lose their eighth bond, so such a form can lie lower. The cell's edges are relaxed and its angles held, but for the monoclinic one. The 4f shell of Dy is held in the core. Values in r²SCAN, PBEsol, LDA and HSE06 are each relaxed again in that functional, on its own lattice. Gaps are between the last filled and the first empty level on four k-points that include Γ, after a search for lower electronic states. Optical permittivities and Born charges are by perturbation theory, on k-points that our DFT code refines. The ions' harmonic response, the stiffness and the Berry phases are by finite differences on the k-point (¼, ¼, ¼), and in HSE06 on those four points.", "definitions": "Permittivities are relative and at fixed strain, stiffnesses are at fixed field, and piezoelectric constants are the proper ones. All are those of one domain, with no part from moving walls, hopping defects or a change of phase. Axes 1, 2 and 3 are x, y and z, which lie along or near each cell's a, b and c. In the polar phase a is the long axis, and c points along the polarisation as counted from the fluorite structure. The tetragonal phase has a cell like the fluorite's, and its fourfold axis is that of its largest shift, which is usually a. d33f is along c, with the plane across it clamped. A mean is a third of the trace. The effective polar frequency is that at which one vibration with all the Born charges' strength would give the ions' part of the permittivity. The shifts are means along axis 3, for a field or a strain along it, and linearity is tested only there. Coordinations are Hoppe's effective ones.", "known_errors": ["Mean errors of r²SCAN+rVV10 against measurements at room temperature, with marks that were set beforehand: monoclinic and polar fluorites' static permittivity, 17% on 4 values (mark 25%); bulk yttria-stabilised zirconia's static permittivity, 21% on 4 values (mark 20%) and 44% on 1 change with doping, which misses; doped tetragonal and cubic films' static permittivity, 41% on 6 values (mark 25%), which misses; yttria-stabilised zirconia's optical permittivity, 9% on 1 value (mark 10%).", "For HfO2 and its alloys alone, the sizes were off by these amounts: static permittivity −31 to +145% (8 values).", "For ZrO2 and its alloys alone, the sizes were off by these amounts: static permittivity −11 to +27% (6 values); optical permittivity +9% (1 value).", "Laboratories differ by up to about half on these permittivities. Stiffnesses, piezoelectric constants, strained films and uncompensated vacancies weren't checked against measurements.", "Against denser k-meshes, in one or two doped cells, the semilocal permittivities, stiffnesses and e33 moved by 0.2% at most, and the shears' e by under 2%, but the one k-point splits tetragonal HfO2's two equal principal values by up to 6%.", "In 16 polar cells VASP, along our DFT code's patterns of shifts, differed on average by 2.9% in the ions' part of ε33, 3.7% in e33 and 0.6% in C33.", "In 3 doped hafnias, the standard deviation between two or three quasi-random arrangements was 0 to 2% in the monoclinic phase's mean static permittivity, 1 to 5% in the polar one's, 18 to 39% in the tetragonal one's and 7 to 43% in e33.", "In 5 doped zirconias, the standard deviation between two or three quasi-random arrangements was 0 to 1% in the monoclinic phase's mean static permittivity, 1 to 10% in the polar one's, 2 to 7% in the tetragonal one's and 3 to 32% in e33."], "doubts": ["Some of these results are doubtful; see the notes after them."], "phases": {"polar orthorhombic (Pca2₁)": {"mean_static_permittivity": {"r²SCAN+rVV10": 28.5, "r²SCAN": 28.6, "PBEsol": 29.8, "HSE06": 27.3}, "static_permittivity_11_22_33": {"r²SCAN+rVV10": [23.1, 26.5, 36.0], "r²SCAN": [23.3, 27.3, 35.1], "PBEsol": [24.2, 28.3, 37.0], "HSE06": [22.7, 26.2, 32.8]}, "mean_optical_permittivity": {"r²SCAN+rVV10": 4.83, "r²SCAN": 4.8, "PBEsol": 5.25, "HSE06": 4.48}, "e33_C_per_m2": {"r²SCAN+rVV10": -0.21, "r²SCAN": -0.1, "PBEsol": -0.1, "HSE06": -0.03}, "e31_C_per_m2": {"r²SCAN+rVV10": 0.67, "r²SCAN": 0.28, "PBEsol": 0.81, "HSE06": 0.16}, "e32_C_per_m2": {"r²SCAN+rVV10": -0.34, "r²SCAN": -0.36, "PBEsol": -0.17, "HSE06": -0.31}, "e15_C_per_m2": {"r²SCAN+rVV10": 0.23, "r²SCAN": 0.19, "PBEsol": 0.24, "HSE06": 0.16}, "e24_C_per_m2": {"r²SCAN+rVV10": 0.81, "r²SCAN": 0.79, "PBEsol": 0.85, "HSE06": 0.73}, "d33_pm_per_V": {"r²SCAN+rVV10": -0.9, "r²SCAN": -0.2, "PBEsol": -0.8, "HSE06": 0.1}, "d31_pm_per_V": {"r²SCAN+rVV10": 3.9, "r²SCAN": 2.2, "PBEsol": 4.2, "HSE06": 1.5}, "d32_pm_per_V": {"r²SCAN+rVV10": -1.9, "r²SCAN": -1.6, "PBEsol": -1.5, "HSE06": -1.3}, "d15_pm_per_V": {"r²SCAN+rVV10": 4.7, "r²SCAN": 4.1, "PBEsol": 5.2, "HSE06": 3.5}, "d24_pm_per_V": {"r²SCAN+rVV10": 13.2, "r²SCAN": 13.1, "PBEsol": 14.8, "HSE06": 11.7}, "d33f_pm_per_V": {"r²SCAN+rVV10": -0.58, "r²SCAN": -0.28, "PBEsol": -0.3, "HSE06": -0.08}, "C11_C22_C33_GPa": {"r²SCAN+rVV10": [310, 377, 375], "r²SCAN": [299, 369, 370], "PBEsol": [300, 363, 364], "HSE06": [297, 375, 377]}, "C23_C13_C12_GPa": {"r²SCAN+rVV10": [132, 102, 128], "r²SCAN": [127, 96, 121], "PBEsol": [128, 102, 123], "HSE06": [127, 91, 117]}, "C44_C55_C66_GPa": {"r²SCAN+rVV10": [64, 56, 73], "r²SCAN": [64, 53, 73], "PBEsol": [60, 53, 70], "HSE06": [66, 53, 74]}, "Hill_bulk_and_shear_moduli_GPa": {"r²SCAN+rVV10": [197, 81], "r²SCAN": [190, 79], "PBEsol": [190, 77], "HSE06": [189, 81]}, "gap_eV": {"r²SCAN+rVV10": 3.89, "r²SCAN": 3.93, "PBEsol": 3.48, "HSE06": 5.02}, "lattice_constants_A": {"r²SCAN+rVV10": [5.245, 5.134, 5.167], "r²SCAN": [5.264, 5.144, 5.18], "PBEsol": [5.231, 5.12, 5.155], "HSE06": [5.251, 5.131, 5.166]}, "no_value": {"LDA": "It relaxed to a structure nearer to the tetragonal phase. It ended 0.22 Å rms from the pure tetragonal phase, with 1 atom over 0.7 Å from its sites, and 13% of the way to the polar phase."}, "what_explains_them_in_r²SCAN+rVV10": {"volume_per_cation_site_A3": 34.78, "density_g_per_cm3": 6.45, "by_element": {"Dy": {"coordination": 6.5, "bond_A": 2.288, "bader_charge_e": 2.19, "mean_born_charge_e": 3.95, "shift_against_O_pm_per_MV_per_cm": 1.64, "shift_against_O_pm_per_percent_of_strain": -0.76}, "Zr": {"coordination": 6.5, "bond_A": 2.144, "bader_charge_e": 2.68, "mean_born_charge_e": 5.3, "shift_against_O_pm_per_MV_per_cm": 1.48, "shift_against_O_pm_per_percent_of_strain": -0.22}, "O": {"coordination": 3.4, "bond_A": 2.162, "bader_charge_e": -1.36, "mean_born_charge_e": -2.65}}, "largest_shear_stress_that_the_held_shape_leaves_GPa": 0.6, "anions'_mean_polar_shift_A": 0.182, "vacancies'_and_guest_anions'_sites": [{"what": "anion vacancy", "bonded_sites": ["Dy", "Dy", "Zr"], "nearest_dopant_A": 2.1, "nearest_vacancy_A": 2.9}, {"what": "anion vacancy", "bonded_sites": ["Dy", "Dy", "Zr"], "nearest_dopant_A": 2.1, "nearest_vacancy_A": 2.9}, {"what": "anion vacancy", "bonded_sites": ["Zr", "Zr", "Zr"], "nearest_dopant_A": 4.3, "nearest_vacancy_A": 5.2}], "effective_polar_frequency_per_cm": 264, "ions'_part_of_the_permittivity_33": {"linear": 31.2, "between fields of ±1 MV/cm": 32.3}, "with_the_ions_clamped": {"e33_C_per_m2": 0.42, "C33_GPa": 419}, "ions'_part_of_e33_C_per_m2": {"linear": -0.63, "between strains of ±0.5%": -0.63}}}, "tetragonal (P4₂/nmc)": {"mean_static_permittivity": {"r²SCAN+rVV10": 33.3, "r²SCAN": 33.7, "PBEsol": 35.6, "LDA": 31.0, "HSE06": 32.0}, "static_permittivity's_principal_values": {"r²SCAN+rVV10": [30.7, 34.2, 35.0], "r²SCAN": [30.2, 34.0, 37.0], "PBEsol": [33.4, 35.7, 37.7], "LDA": [28.8, 30.4, 34.0], "HSE06": [28.8, 33.0, 34.1]}, "mean_optical_permittivity": {"r²SCAN+rVV10": 4.89, "r²SCAN": 4.86, "PBEsol": 5.33, "LDA": 5.33, "HSE06": 4.53}, "Hill_bulk_and_shear_moduli_GPa": {"r²SCAN+rVV10": [190, 68]}, "gap_eV": {"r²SCAN+rVV10": 4.27, "r²SCAN": 4.28, "PBEsol": 3.77, "LDA": 3.74, "HSE06": 5.42}, "lattice_constants_A": {"r²SCAN+rVV10": [5.151, 5.144, 5.149], "r²SCAN": [5.169, 5.162, 5.166], "PBEsol": [5.136, 5.129, 5.134], "LDA": [5.089, 5.085, 5.09], "HSE06": [5.154, 5.147, 5.153]}, "share_of_Hf_and_Zr_with_eight_bonds_of_those_that_vacancies_allow": {"r²SCAN+rVV10": 0.8, "r²SCAN": 0.43, "PBEsol": 0.74, "LDA": 0.74, "HSE06": 0.49}, "note": "In r²SCAN+rVV10 it's nearer to the cubic phase than to the tetragonal one.", "what_explains_them_in_r²SCAN+rVV10": {"volume_per_cation_site_A3": 34.11, "density_g_per_cm3": 6.576, "by_element": {"Dy": {"coordination": 7.8, "bond_A": 2.332, "bader_charge_e": 2.21, "mean_born_charge_e": 4.0, "shift_against_O_pm_per_MV_per_cm": 1.06}, "Zr": {"coordination": 6.8, "bond_A": 2.157, "bader_charge_e": 2.69, "mean_born_charge_e": 5.36, "shift_against_O_pm_per_MV_per_cm": 1.14}, "O": {"coordination": 3.6, "bond_A": 2.182, "bader_charge_e": -1.36, "mean_born_charge_e": -2.68}}, "largest_shear_stress_that_the_held_shape_leaves_GPa": 0.4, "anions'_mean_tetragonal_shift_along_a_b_c_A": [0.08, 0.09, 0.07], "vacancies'_and_guest_anions'_sites": [{"what": "anion vacancy", "bonded_sites": ["Zr", "Zr", "Zr", "Zr"], "nearest_dopant_A": 4.3, "nearest_vacancy_A": 5.8}, {"what": "anion vacancy", "bonded_sites": ["Zr", "Zr", "Zr", "Zr"], "nearest_dopant_A": 4.3, "nearest_vacancy_A": 5.8}, {"what": "anion vacancy", "bonded_sites": ["Zr", "Zr", "Zr", "Zr"], "nearest_dopant_A": 4.3, "nearest_vacancy_A": 5.8}], "effective_polar_frequency_per_cm": 244, "ions'_part_of_the_permittivity_33": {"linear": 28.4, "between fields of ±1 MV/cm": 28.6}}}, "monoclinic (P2₁/c)": {"mean_static_permittivity": {"r²SCAN+rVV10": 18.8, "r²SCAN": 19.3, "PBEsol": 19.7, "LDA": 18.5, "HSE06": 18.7}, "static_permittivity's_principal_values": {"r²SCAN+rVV10": [16.6, 19.4, 20.5], "r²SCAN": [17.0, 19.9, 21.0], "PBEsol": [17.4, 20.2, 21.5], "LDA": [16.4, 18.9, 20.2], "HSE06": [16.6, 19.1, 20.2]}, "mean_optical_permittivity": {"r²SCAN+rVV10": 4.65, "r²SCAN": 4.62, "PBEsol": 5.03, "LDA": 5.04, "HSE06": 4.31}, "Hill_bulk_and_shear_moduli_GPa": {"r²SCAN+rVV10": [174, 81]}, "gap_eV": {"r²SCAN+rVV10": 4.05, "r²SCAN": 4.08, "PBEsol": 3.6, "LDA": 3.56, "HSE06": 5.23}, "lattice_constants_A": {"r²SCAN+rVV10": [5.343, 5.207, 5.24], "r²SCAN": [5.366, 5.224, 5.25], "PBEsol": [5.336, 5.201, 5.23], "LDA": [5.285, 5.159, 5.19], "HSE06": [5.359, 5.22, 5.233]}, "what_explains_them_in_r²SCAN+rVV10": {"angles_deg": [90.0, 90.0, 98.4], "volume_per_cation_site_A3": 36.05, "density_g_per_cm3": 6.222, "by_element": {"Dy": {"coordination": 6.6, "bond_A": 2.291, "bader_charge_e": 2.2, "mean_born_charge_e": 3.93, "shift_against_O_pm_per_MV_per_cm": 0.6}, "Zr": {"coordination": 6.4, "bond_A": 2.132, "bader_charge_e": 2.67, "mean_born_charge_e": 5.2, "shift_against_O_pm_per_MV_per_cm": 0.58}, "O": {"coordination": 3.3, "bond_A": 2.153, "bader_charge_e": -1.35, "mean_born_charge_e": -2.6}}, "largest_shear_stress_that_the_held_shape_leaves_GPa": 0.9, "vacancies'_and_guest_anions'_sites": [{"what": "anion vacancy", "bonded_sites": ["Dy", "Dy", "Zr"], "nearest_dopant_A": 2.1, "nearest_vacancy_A": 5.6}, {"what": "anion vacancy", "bonded_sites": ["Zr", "Zr", "Zr"], "nearest_dopant_A": 3.8, "nearest_vacancy_A": 5.2}, {"what": "anion vacancy", "bonded_sites": ["Zr", "Zr", "Zr"], "nearest_dopant_A": 3.6, "nearest_vacancy_A": 5.2}], "effective_polar_frequency_per_cm": 334, "ions'_part_of_the_permittivity_33": {"linear": 14.6, "between fields of ±1 MV/cm": 14.6}}}}, "changes": {"from": "ZrO2, stress-free", "the polar phase's mean static permittivity": {"r²SCAN+rVV10": 3.5, "r²SCAN": 2.8, "PBEsol": 3.4, "HSE06": 2.5, "methods_agree_on_the_sign": "yes"}, "the polar phase's e33, in C/m²": {"r²SCAN+rVV10": 1.45, "r²SCAN": 1.38, "PBEsol": 1.46, "HSE06": 1.38, "methods_agree_on_the_sign": "yes"}, "the polar phase's d33 with its plane clamped, in pm/V": {"r²SCAN+rVV10": 3.85, "r²SCAN": 3.62, "PBEsol": 3.99, "HSE06": 3.48, "methods_agree_on_the_sign": "yes"}, "the tetragonal phase's mean static permittivity": {"r²SCAN+rVV10": -15.4, "r²SCAN": -23.1, "PBEsol": -15.9, "LDA": -9.2, "HSE06": -20.3, "methods_agree_on_the_sign": "yes"}, "the monoclinic phase's mean static permittivity": {"r²SCAN+rVV10": -1.0, "r²SCAN": -0.8, "PBEsol": -0.9, "LDA": -1.0, "HSE06": -0.5, "methods_agree_on_the_sign": "yes"}}, "r²SCAN+rVV10_structure_of_the_polar_phase": {"cell_A": [[10.49, 0.0, 0.0], [0.0, 10.267, 0.0], [0.0, 0.0, 10.333]], "fractional_positions": {"Dy": "0.9877 0.0043 0.9976; 0.7657 0.4701 0.7545; 0.4829 0.7710 0.7393; 0.4932 0.4867 0.4822; 0.4935 0.2443 0.2451; 0.2704 0.4917 0.7454", "Zr": "0.9926 0.9944 0.5119; 0.0157 0.7495 0.7548; 0.0188 0.7611 0.2551; 0.9824 0.4926 0.0063; 0.9827 0.4878 0.5066; 0.0218 0.2563 0.7582; 0.0076 0.2580 0.2515; 0.7597 0.9889 0.7447; 0.7695 0.9954 0.2560; 0.7447 0.7708 0.0143; 0.7639 0.7508 0.4844; 0.7569 0.4866 0.2560; 0.7325 0.2575 0.0073; 0.7336 0.2486 0.4987; 0.4896 0.9920 0.9934; 0.5138 0.9893 0.4831; 0.5127 0.7562 0.2403; 0.4891 0.4906 0.0001; 0.5130 0.2514 0.7562; 0.2441 0.9944 0.7592; 0.2638 0.9950 0.2574; 0.2305 0.7614 0.0032; 0.2400 0.7653 0.5010; 0.2590 0.5047 0.2404; 0.2350 0.2680 0.0103; 0.2335 0.2653 0.4855", "O": "0.8556 0.8517 0.8688; 0.8962 0.8525 0.6208; 0.8781 0.8677 0.3751; 0.8818 0.8566 0.1319; 0.9197 0.5981 0.8423; 0.8160 0.5921 0.5846; 0.9153 0.6117 0.3451; 0.8179 0.5985 0.0853; 0.8765 0.3402 0.8863; 0.8883 0.3433 0.6254; 0.8605 0.3635 0.3807; 0.8810 0.3670 0.1327; 0.9259 0.0883 0.8036; 0.8238 0.0840 0.5741; 0.9193 0.1074 0.3472; 0.8235 0.1098 0.1032; 0.6143 0.8774 0.8760; 0.6417 0.8468 0.6123; 0.6284 0.8708 0.3654; 0.6386 0.8998 0.1246; 0.6571 0.6276 0.3635; 0.5789 0.6599 0.0732; 0.6167 0.3772 0.8819; 0.6314 0.3695 0.6207; 0.6235 0.3669 0.3677; 0.6321 0.3959 0.1232; 0.6793 0.1418 0.8399; 0.5809 0.1220 0.6071; 0.6502 0.1172 0.3575; 0.5743 0.1493 0.0704; 0.3512 0.8659 0.8771; 0.3738 0.9175 0.6125; 0.3750 0.8569 0.3678; 0.3890 0.8655 0.1214; 0.4795 0.5796 0.8204; 0.3652 0.6389 0.5867; 0.4238 0.5985 0.3026; 0.3233 0.6016 0.0639; 0.3709 0.3512 0.8777; 0.3800 0.3257 0.6160; 0.3497 0.3764 0.3685; 0.3743 0.3716 0.1206; 0.4177 0.0923 0.8277; 0.3888 0.1115 0.3938; 0.3330 0.1104 0.1086; 0.1114 0.8870 0.8719; 0.1365 0.8776 0.6304; 0.1200 0.8978 0.3820; 0.1395 0.8925 0.1341; 0.1794 0.6598 0.8364; 0.0845 0.6408 0.5859; 0.1774 0.6605 0.3365; 0.0710 0.6553 0.0900; 0.1148 0.3909 0.8796; 0.1288 0.3807 0.6188; 0.1070 0.3936 0.3745; 0.1293 0.4021 0.1260; 0.1700 0.1484 0.8547; 0.1214 0.1270 0.6017; 0.1641 0.1546 0.3320; 0.0776 0.1691 0.0914"}}, "notes_on_the_results": {"doubts": ["In every method the polar cell lies 36 to 37% of the way from the pure phase to the tetragonal phase, so its piezoelectric constants can be far from an undistorted one's.", "Of two searches for the stress-free polar phase, before any neutral vacancy was added, the less distorted cell was kept, which lay 36% of the way to another phase or variant. The other, at 42%, was 10 meV per formula unit lower in r²SCAN+rVV10.", "In r²SCAN, PBEsol, LDA and HSE06 the tetragonal cell has distorted with the cell's own period, and only 43 to 74% of the Hf and Zr that could have eight bonds keep them. That can halve its permittivity."]}, "run_times": ["one phase's search with PET-MAD, and its r²SCAN+rVV10 relaxations in our DFT code, 6 runs (93 atoms): 839 to 8,090 s each on 8 vCPUs (AMD EPYC).", "r²SCAN+rVV10 relaxations and responses to fields and strains, for 3 phases, in our DFT code (93 atoms): 2,404 s on 16 vCPUs (AMD EPYC).", "the phases relaxed again in r²SCAN, in our DFT code, with steps from PET-MAD (93 atoms): 212 s on 8 vCPUs (AMD EPYC).", "r²SCAN relaxations and responses to fields and strains, for 3 phases, in our DFT code (93 atoms): 1,550 s on 16 vCPUs (AMD EPYC).", "the phases relaxed again in PBEsol, in our DFT code, with steps from PET-MAD (93 atoms): 172 s on 8 vCPUs (AMD EPYC).", "PBEsol relaxations and responses to fields and strains, for 3 phases, in our DFT code (93 atoms): 1,133 s on 16 vCPUs (AMD EPYC).", "the phases relaxed again in LDA, in our DFT code, with steps from PET-MAD (93 atoms): 354 s on 8 vCPUs (AMD EPYC).", "LDA relaxations and responses to fields and strains, for 2 phases, in our DFT code (93 atoms): 662 s on 16 vCPUs (Intel Xeon).", "HSE06 relaxations and responses to fields and strains, for 3 phases, in our DFT code (93 atoms): 353 s on one H200."]}